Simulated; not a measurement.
{"formula": "Y2FeIr4Si3", "space_group": "P-4m2", "property": "Mössbauer parameters", "of": {"nucleus": "193Ir"}, "method": {"name": "r²SCAN", "program": "dft", "known_error": "These runs use the DFT code's usual PAW data, as the ground state did."}, "notes": ["The hyperfine field rests on the calculated magnetic order, leaves out its orbital and dipolar parts, which can be as large, and isn't given as a value. It has hardly been tested at this nucleus, and may be several times off.", "Spin–orbit coupling is left out, which can move the gradients at and beside Ir. In our tests it moved some heavy elements' by next to nothing, and Bi's in Bi₂Se₃ by over half.", "The gradients are those of the magnetic state, whose order, uneven filling of the orbitals or slight distortion can give a site a gradient or an asymmetry that the structure's symmetry forbids.", "The remaining notes are on the crystal's structure and ground state.", "r²SCAN puts the magnetic metals Cr, Fe and Co too low in energy beside many of their compounds, so one that has been made can seem unstable, most of all where that element is among its competing phases.", "r²SCAN can give a metal moments that are too large, or that the real one lacks, and can choose the wrong order."], "structure": {"cell": {"a": 4.092, "c": 9.913}, "sites": [["Y", "2g", 0, 0.5, 0.2498], ["Fe", "1a", 0, 0, 0], ["Ir", "1c", 0.5, 0.5, 0.5], ["Ir", "1d", 0, 0, 0.5], ["Ir", "2g", 0, 0.5, 0.8676], ["Si", "1b", 0.5, 0.5, 0], ["Si", "2g", 0, 0.5, 0.6298]], "relaxed_in": "r²SCAN", "starting_structure": "a calculated one from the Alexandria database"}, "values": {"sites": {"Ir1": {"isomer_shift_mm_per_s": 0.09, "quadrupole_splitting_mm_per_s": 2.1, "Vzz_1e21_V_per_m2": 13.6, "asymmetry": 0, "Vzz_axis": "along c", "contact_hyperfine_field_T": null}, "Ir2": {"isomer_shift_mm_per_s": 0.04, "quadrupole_splitting_mm_per_s": 2.58, "Vzz_1e21_V_per_m2": 16.7, "asymmetry": 0, "Vzz_axis": "along c", "contact_hyperfine_field_T": null}, "Ir3": {"isomer_shift_mm_per_s": 1.49, "quadrupole_splitting_mm_per_s": 2.52, "Vzz_1e21_V_per_m2": 16.4, "asymmetry": 0.02, "Vzz_axis": "at right angles to c", "contact_hyperfine_field_T": null}}, "mean_isomer_shift_mm_per_s": 0.78}, "ground_state": {"method": "r²SCAN", "program": "dft", "energy_above_hull_meV_per_atom": 6, "magnetic_order": "antiferromagnetic"}, "notes_on_the_results": {"notes": ["The parameters are for atoms at rest. Velocities are for the γ ray of 73 keV. The splitting has the sign of eQVzz, for the ground level's tabulated quadrupole moment Q of +751 mb (Stone, IAEA, INDC(NDS)-0833, 2021). A site's number counts its element's sites in the structure's order.", "At Ir1 the calculation gives a contact hyperfine field of zero.", "At Ir2 the calculation gives a contact hyperfine field of zero.", "At Ir3 the calculation gives a contact hyperfine field of zero.", "By Löwdin's projections in the DFT code, Ir1's d orbitals hold 8.11 electrons, and dxy + dx²−y² − (dxz + dyz)/2 − dz² is −0.19, with z along the axis of Vzz; Ir2's d orbitals hold 8.12 electrons, and dxy + dx²−y² − (dxz + dyz)/2 − dz² is −0.19, with z along the axis of Vzz; Ir3's d orbitals hold 8.15 electrons, and dxy + dx²−y² − (dxz + dyz)/2 − dz² is −0.02, with z along the axis of Vzz. These counts move charge from anions to cations, so they compare only between sites with like neighbours, and to about 0.03 electron. A positive imbalance makes Vzz more positive, but uneven p orbitals, which aren't counted, often outweigh it.", "The isomer shift is against Ir metal, from the density at the nucleus by a straight line that is fitted to the measured shifts of 7 sites. So few sites make the known error itself unsure, and five of them are complex ions, which we calculated in salts of our own choice."]}, "run_times": {"this_property": ["r²SCAN single point with electric field gradients (20 atoms, 576 k-points, spin-polarised): 1.7 min on 16 vCPUs (Intel Xeon).", "r²SCAN single point with electric field gradients on a coarser k-mesh as a check (20 atoms, 288 k-points, spin-polarised): 7.2 min on 4 vCPUs (Intel Xeon).", "r²SCAN single point (20 atoms, 288 k-points, spin-polarised): 72 s on 16 vCPUs (AMD EPYC).", "Together these used 76 vCPU-minutes."]}}